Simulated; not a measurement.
{"formula": "MgZn3Se4", "space_group": "P-43m", "property": "band gap under pressure", "method": {"name": "r²SCAN, from cells of slightly less and more volume with the shape and atoms relaxed, at 0 K", "program": "dft", "known_error": "In our tests of r²SCAN on nine mostly stiff crystals without moments, the gap's dE/d ln V was on average 1.0 eV from the measured one and its dE/dP 7 meV per GPa, though a soft crystal's error per GPa can be many times that."}, "notes": ["The remaining notes are on the crystal's structure and ground state.", "The gap in r²SCAN is typically 20 to 30% too narrow, by our tests."], "values": {"gap_slope_with_pressure_meV_per_GPa": 69.0, "gap_slope_with_log_volume_eV": -4.18, "least_direct_gap_slope_with_log_volume_eV": -4.18, "hydrostatic_bulk_modulus_GPa": 60.6}, "structure": {"cell": {"a": 5.738}, "sites": [["Mg", "1a", 0, 0, 0], ["Zn", "3c", 0, 0.5, 0.5], ["Se", "4e", 0.2562, 0.2562, 0.2562]], "relaxed_in": "r²SCAN", "starting_structure": "an ordered model of a disordered alloy, made by putting other elements into a structure from the Materials Project or the Crystallography Open Database and relaxing it with the learned potential PET-OMat"}, "ground_state": {"method": "r²SCAN", "program": "dft", "energy_above_hull_meV_per_atom": 14, "band_gap_eV": 2.13, "magnetic_order": "none"}, "notes_on_the_results": {"notes": ["With 2% less and more volume (steps of 0.02 in ln V), and the shape and atoms relaxed, the pressure changes by +1.26 and −1.16 GPa, which is a bulk modulus of 60.6 GPa.", "The r²SCAN gap changes by +84 meV when squeezed and by −83 meV when stretched, so dE/d ln V is −4.18 eV and dE/dP is 69.0 meV per GPa.", "The gap stays direct, so the least direct gap has nearly the same slope."]}, "run_times": {"this_property": ["r²SCAN relaxation in a fixed cell, 3 runs (8 atoms, 256 k-points, 2 steps): 14 to 15 s each on 4 vCPUs (AMD EPYC), summing to 43 s.", "r²SCAN single point with band energies, 3 runs (8 atoms, 54 k-points, bands at 26 k-points): 7 to 8 s each on 4 vCPUs (AMD EPYC), summing to 23 s.", "Together these used 4.4 vCPU-minutes."]}}